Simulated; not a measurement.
{"formula": "K5TiCl8", "space_group": "Cmmm", "property": "refractive index and optical absorption", "method": {"name": "r²SCAN+U+rVV10 by independent particles, moved to HSE06's gap, without excitons, local fields, phonons or spin–orbit coupling", "program": "dft", "known_error": "We have no test on magnets, and in our tests on 54 other crystals with direct gaps over 1.2 eV, it missed the refractive index measured below the gap by 3% on average."}, "notes": ["In a magnet one shift for all transitions is crude, and those within an ion's own shell, which colour many such crystals, are missing.", "The onsets share the error of HSE06's gap. In our tests on 44 magnetic insulators of 3d metals, HSE06 missed the measured gap, mostly an edge of absorption, by 0.7 eV on average, and was usually too wide.", "The remaining notes are on the crystal's structure and ground state.", "In our tests on five chlorides and bromides, the gap in r²SCAN with a U was up to 1.5 eV too narrow.", "r²SCAN+U+rVV10 can choose the wrong magnetic order, or give one to a crystal that really has none.", "A U can give moments to a compound with one d electron that really has none, as it does the metal SrVO₃, and VO₂, whose ions really pair."], "caution": "The crystal's structure or ground state is in some doubt; see the notes after the results.", "values": {"refractive_index_at_long_wavelengths": 1.55, "electronic_permittivity": 2.42, "refractive_index_at_589_nm": 1.58, "refractive_index_at_589_nm_by_polarisation": {"along a": 1.58, "along b": 1.56, "along c": 1.59}, "birefringence_at_long_wavelengths": 0.022, "birefringence_at_589_nm": 0.026, "abbe_number": 36, "onset_of_direct_absorption_at_1_per_μm_eV": 4.74, "onset_above_band_gap_eV": 1.83, "onset_of_direct_absorption_at_10_per_μm_eV": 5.08, "direct_absorption_at_589_nm_per_μm": 0, "efficiency_of_an_ideal_solar_cell_0.5_μm_thick_by_direct_absorption_percent": 0.0}, "structure": {"cell": {"a": 8.721, "b": 12.229, "c": 8.662}, "sites": [["K", "2a", 0, 0, 0], ["K", "8m", 0.25, 0.25, 0.2492], ["Ti", "2d", 0, 0, 0.5], ["Cl", "4i", 0, 0.2479, 0], ["Cl", "4j", 0, 0.204, 0.5], ["Cl", "8o", 0.1995, 0, 0.3025]], "relaxed_in": "r²SCAN+U+rVV10 (U = 1.4 eV on Ti)", "starting_structure": "a calculated one, made by putting other elements into a structure from the Materials Project or the Crystallography Open Database and relaxing it with the learned potential PET-OMat"}, "ground_state": {"method": "r²SCAN+U+rVV10", "program": "dft", "energy_above_hull_meV_per_atom": 47, "magnetic_order": "ferromagnetic", "kind_of_order_is_decided_in_this_method": false}, "notes_on_the_results": {"notes": ["Every transition is moved up by 1.02 eV, which makes the least direct gap 2.92 eV, as in HSE06. That is also its band gap, to within 0.02 eV.", "The transition across r²SCAN+U+rVV10's least direct gap, at Γ, is forbidden or nearly so: its Kane energy 2|p|²/m is under 0.01 eV. No transition at that point up to 3.0 eV higher has a mean Kane energy of 1 eV.", "Direct absorption that is under 1 per μm, but can still matter in a thick piece, begins at the least direct gap of 2.92 eV.", "Some polarisation reaches 1 per μm at 4.73 eV, and at 4.91 eV all of them do, a spread of 0.18 eV. By axis, it is first reached at 4.73 eV along a, 4.91 eV along b and 4.74 eV along c.", "Up to 10 eV, the mean ε₂, smoothed by 0.1 eV, has 5 peaks, of which the lowest in energy and the most prominent are 0.77 at 5.4 eV, 1.6 at 7.1 eV, 1.3 at 7.6 eV and 2.2 at 8.3 eV.", "Sunlight (AM1.5G) offers 2.4 mA/cm² above the band gap of 2.91 eV, of which a film 500 nm thick on a mirror, with no reflection at its front, absorbs 0.0. With only the radiative loss of a perfect absorber with that gap, a film's efficiency would be 0.0%.", "The remaining notes are on the crystal's structure and ground state.", "The magnetic order is undecided, since the lowest states are too close to rank with confidence. The spins lie 7.5 Å or more apart and hardly couple, so they would be paramagnetic at all but the lowest temperatures.", "The gap depends on the order: in r²SCAN+U+rVV10 and on the same k-points, another state, with opposed spins and no net moment, has a gap that is 0.07 eV wider."]}, "run_times": {"this_property": ["HSE06 single point with band energies (14 atoms, 3×3×3 k-mesh, bands at 5 k-points, spin-polarised): 44 s on 16 vCPUs (Intel Xeon).", "r²SCAN+U+rVV10 single point with independent-particle optics (14 atoms, 90 k-points, 142 bands, k·p interpolation between the k-points, spin-polarised): 64 s on 16 vCPUs (Intel Xeon).", "r²SCAN+U+rVV10 single point with independent-particle optics (14 atoms, 90 k-points, 1 k-point for the optics, 33 empty bands, spin-polarised): 26 s on 16 vCPUs (AMD EPYC).", "Together these used 36 vCPU-minutes."]}}